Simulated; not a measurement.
{"formula": "Ge3F8", "space_group": "P2_1/c", "property": "point defect", "of": {"defect": "interstitial H"}, "method": {"name": "HSE06 supercell at one k-point, with the atoms held where r²SCAN+rVV10 left them after a search in PBEsol, and corrected for its size", "program": "VASP 6.6.1, with our DFT code for the band gap and the permittivities, and pydefect 0.10.1 for the correction", "known_error": "Hydrogen's levels were 0.09 eV from measured ones on average in eight semiconductors, though in wide gaps it came out deep where a shallow state is also seen."}, "notes": ["Charges from +1 to −1 were calculated, in a supercell of 88 atoms whose images lie 10.1 Å apart. There, at one mean-value k-point, away from Γ, VASP relaxed 13 defect structures with PBEsol, and then, with r²SCAN+rVV10, the best at each charge that the defect held. A relaxation stops, often at its first step in the second functional, once it is predicted to gain under 4 meV more in the first or 8 meV in the second, and that gain is counted. One that runs out of steps may have up to 50 meV left. The size correction (after Kumagai and Oba) uses a static permittivity of 6 to 34 by axis.", "Only its likeliest places were calculated, so a lower one may have been missed. Only the nearest neighbours are listed, so longer bonds may be left out.", "The remaining notes are on the crystal's structure and ground state.", "The gap of a halide in r²SCAN+rVV10 is typically 25 to 35% too narrow, by our tests."], "caution": "Some of these results are doubtful; see the notes after them.", "values": {"host_band_gap_eV": 5.88, "stable_charges": [1, -1], "transition_levels": [{"charges": "+1/-1", "above_valence_band_eV": 3.35, "below_conduction_band_eV": 2.52}]}, "structure": {"cell": {"a": 4.86, "b": 5.038, "c": 12.606, "beta": 111.89}, "sites": [["Ge", "2a", 0, 0, 0], ["Ge", "4e", 0.3748, 0.0926, 0.3317], ["F", "4e", 0.0159, 0.5602, 0.3623], ["F", "4e", 0.219, 0.6952, 0.0584], ["F", "4e", 0.3317, 0.1867, 0.0375], ["F", "4e", 0.4127, 0.0799, 0.752]], "relaxed_in": "r²SCAN+rVV10", "starting_structure": "a calculated one from the Materials Project"}, "ground_state": {"method": "r²SCAN+rVV10", "program": "our DFT code", "energy_above_hull_meV_per_atom": 0, "magnetic_order": "none"}, "notes_on_the_results": {"notes": ["VASP then ran HSE06 on three of the defect's structures and on the perfect cell, with the atoms held. Those are the states that were stable in r²SCAN or might become so, and the hybrid hasn't tested any other charge. The valence-band top is the perfect cell's highest level, moved by r²SCAN's step from its k-point to the true top, and the gap of 5.9 eV is HSE06's by our DFT code.", "As the Fermi level rises through the gap, the defect's charge goes from +1 to −1. (+1/−1) lies 3.35 eV above the valence-band top and 2.52 eV below the conduction-band bottom. It takes more than one electron at once (negative U), and there the charge 0 lies 1.06 eV higher.", "Counting from the valence-band top, the study from r²SCAN+rVV10's energies, in the same gap, has (+1/−1) at 3.20 eV.", "At a charge of +1, it has 2 F at 1.07 to 1.24 Å, and one Ge atom has moved 0.7 Å away from it. At a charge of −1, it has 1 Ge at 1.51 Å, and one F atom has moved 1.4 Å away from it.", "HSE06 often makes so wide a gap too narrow, by a few tenths of an eV or, in the widest, by over 2 eV, so levels may lie further from one edge or both than is given, and one just inside the true gap may be missed."]}, "run_times": {"this_property": ["Our DFT code, r²SCAN single point (22 atoms, 32 k-points): 11 s on 4 vCPUs (AMD EPYC).", "Our DFT code, r²SCAN single point (22 atoms, 128 k-points): 10 s on 16 vCPUs (AMD EPYC).", "Our DFT code, r²SCAN single point with band energies, 3 runs (22 atoms, 32 k-points): from 8 s (bands at 27 k-points) to 13 s (bands at 91 k-points) on 16 vCPUs (AMD EPYC), summing to 31 s.", "Our DFT code, HSE06 single point with band energies (22 atoms, 18 k-points, bands at 3 k-points): 80 s on 16 vCPUs (AMD EPYC).", "Our DFT code, r²SCAN single point with band energies (22 atoms, 64 k-points, bands at 4 k-points): 3 s on one H100 GPU.", "Our DFT code, r²SCAN DFPT Γ-point phonons, permittivity and Born charges with their ground state (22 atoms, 32 k-points, further k-points of its own for the field's response): 2.0 min on 16 vCPUs (Intel Xeon).", "pydefect, finite-size charge corrections, 16 runs: 2 to 4 s each on 4 vCPUs (Intel Xeon), summing to 37 s.", "Its runs, timed or not, include those on the perfect crystal, and the semilocal search for the defect's structures."]}}